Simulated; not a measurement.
{"formula": "WNiRh", "space_group": "Imm2", "property": "Bader charges", "method": {"name": "r²SCAN, with Bader's analysis of the density", "program": "our DFT code", "known_error": "In our tests on over 100 crystals, our DFT code's and VASP's mean charges of an element differed by 0.01 e in the median, and by about 0.3 e at most, in perchlorates, where our DFT code's match a calculation with all the electrons."}, "notes": ["A Bader charge is not an oxidation state: in a salt it's usually smaller, and in an alloy it also counts how the atoms share the space.", "Our own script averages the atoms' charges, and gives any maximum of the density on a bond between two like atoms of a non-metal or metalloid to those atoms.", "Electrons between the atoms, as in an electride, count as an atom's unless the density has a maximum there.", "The values leave out spin–orbit coupling."], "values": {"mean_charges_e": {"W": 0.81, "Ni": -0.2, "Rh": -0.61}, "mean_basin_volumes_Å3": {"W": 13.7, "Ni": 11.2, "Rh": 15.0}}, "structure": {"cell": {"a": 2.708, "b": 3.687, "c": 7.981}, "sites": [["W", "2a", 0, 0, 0], ["Ni", "2a", 0, 0, 0.338], ["Rh", "2a", 0, 0, 0.6723]], "relaxed_in": "r²SCAN", "starting_structure": "a calculated one from the Alexandria database"}, "ground_state": {"method": "r²SCAN", "program": "our DFT code", "energy_above_hull_meV_per_atom": 32, "magnetic_order": "none"}, "run_times": {"this_property": ["Our DFT code, r²SCAN single point with Bader charges (3 atoms, 5,184 k-points): 51 s on 4 vCPUs (AMD EPYC)."]}}